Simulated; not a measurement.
{"formula": "NaCu2HfCl8", "space_group": "P-1", "property": "one free layer's structure and bands, and the energy to peel it off the crystal", "method": {"name": "r²SCAN+rVV10, with HSE06 for the gap that is marked so", "program": "dft", "known_error": "Layers with moments or a Hubbard U are all but untested against measurement, and in our tests of r²SCAN+rVV10 on others its exfoliation energies lay within the wide scatter of measurements for three crystals and 35% under the one measurement for a fourth, the gaps of 11 monolayers were on average a fifth narrower than tunnelling spectra give on a substrate (which itself narrows them), and the ionisation energies of three dichalcogenides were within 0.15 eV of the usual values on a substrate, so that with the narrow gaps their affinities came out 0.4 to 0.6 eV too large, while wide-gap BN's ionisation energy was 1.5 eV too small. Those tests were all without HSE06."}, "notes": ["Here k is in the reciprocal vectors of the layer's cell.", "The layer's other figures leave out spin–orbit coupling.", "The free layer keeps the order of spins that it has within the crystal, though the crystal as a whole is antiferromagnetic, and no other was tried.", "The shortest contact between the crystal's layers is Cl–Cl.", "The layer was relaxed with about 14 Å of vacuum between its images, keeping its symmetry, and wasn't tested for distortions or unstable vibrations. Its cell is converged to about 0.3% by its stress, with any steps made between relaxations in fixed cells.", "The space group and the ground state are the bulk crystal's, as are the sizes of the errors in the later notes, though their warnings about the method hold for the layer too.", "The remaining notes are on the crystal's structure and ground state.", "r²SCAN binds monovalent Cu in halides too weakly against divalent Cu and the metal, by 0.3 to 0.5 eV for each Cu atom in our tests against measurement. So it makes the real CuCl, CuBr and CuI unstable, and halides with less Cu too stable.", "Without a U, the gap in r²SCAN+rVV10 of a compound with moments on an open d shell can be several times too narrow.", "r²SCAN+rVV10 can choose the wrong magnetic order, or give one to a crystal that really has none."], "caution": "Some of these results are doubtful; see the notes after them.", "values": {"exfoliation_energy_meV_per_Å2": 11.3, "exfoliation_energy_meV_per_atom": 48, "layer_band_gap_eV": 0.43, "layer_gap_is_direct": true, "layer_valence_top_at": "k = (0.5, 0)", "layer_conduction_bottom_at": "k = (0.5, 0)", "layer_band_gap_hse06_eV": 0.99, "layer_band_gap_with_spin_orbit_eV": 0.42, "layer_ionisation_energy_eV": 6.64, "layer_electron_affinity_eV": 6.21, "layer_magnetic_order": "ferromagnetic", "layer_net_moment_μB_per_formula_unit": 1.0, "layer_thickness_between_outermost_nuclei_Å": 3.1, "layer_strain_when_freed_percent": {"least": -2.3, "greatest": 0.7}, "layer_spacing_in_the_crystal_Å": 5.66, "shortest_contact_between_layers_Å": 3.59}, "structure": {"free_layer": {"layer_group_in_its_standard_setting": "p-1", "cell": {"a": 6.712, "b": 7.589, "gamma": 98.24}, "columns": ["element", "x", "y", "height_Å", "moment_within_its_sphere_μB"], "atoms": [["Na", 0.0, 0.0, 0.0, 0.0], ["Cu", 0.4395, 0.8044, -0.089, 0.35], ["Cu", 0.5605, 0.1956, 0.089, 0.35], ["Hf", 0.0, 0.5, 0.0, 0.0], ["Cl", 0.8725, 0.2598, -1.552, 0.01], ["Cl", 0.8564, 0.7088, -1.426, 0.0], ["Cl", 0.3626, 0.0385, -1.36, 0.09], ["Cl", 0.324, 0.5579, -1.262, 0.02], ["Cl", 0.676, 0.4421, 1.262, 0.02], ["Cl", 0.6374, 0.9615, 1.36, 0.09], ["Cl", 0.1436, 0.2912, 1.426, 0.0], ["Cl", 0.1275, 0.7402, 1.552, 0.01]], "relaxed_in": "r²SCAN+rVV10"}, "bulk_crystal": {"cell": {"a": 6.306, "b": 6.819, "c": 7.619, "alpha": 80.19, "beta": 90.29, "gamma": 64.3}, "sites": [["Na", "1a", 0, 0, 0], ["Cu", "2i", 0.0116, 0.4257, 0.1952], ["Hf", "1b", 0, 0, 0.5], ["Cl", "2i", 0.2155, 0.2352, 0.4588], ["Cl", "2i", 0.2348, 0.2617, 0.9758], ["Cl", "2i", 0.2601, 0.7605, 0.3126], ["Cl", "2i", 0.2714, 0.7601, 0.7632]], "relaxed_in": "r²SCAN+rVV10", "starting_structure": "a calculated one from the Alexandria database"}}, "ground_state": {"method": "r²SCAN+rVV10", "program": "dft", "energy_above_hull_meV_per_atom": 33, "magnetic_order": "antiferromagnetic"}, "notes_on_the_results": {"notes": ["Where the edges lie is less sure than the gap, since other valleys may come close.", "In HSE06, by the DFT code, at the same positions and without spin–orbit coupling, the layer's gap is 0.99 eV. The crystal's gap in HSE06 is 1.02 eV.", "In the DFT code's r²SCAN+rVV10, the layer's gap is 0.42 eV with spin–orbit coupling and 0.43 eV without. The run with the coupling was started with the spins along the layer's normal."]}, "run_times": {"this_property": ["r²SCAN+rVV10 single point, 12 runs (spin-polarised): from 17 s (12 atoms, 20 k-points, cell with vacuum) to 2.7 min (24 atoms, 80 k-points) on 16 vCPUs, summing to 17 min.", "r²SCAN+rVV10 relaxation in a fixed cell, 6 runs (12 atoms, 20 k-points, spin-polarised, cell with vacuum): from 14 s to 35 s (both of those: 5 steps) on 16 vCPUs, summing to 2.9 min.", "r²SCAN+rVV10 single point with band energies, 5 runs (12 atoms, spin-polarised, cell with vacuum): from 33 s (16 k-points, bands at 19 k-points) to 60 s (20 k-points, bands at 78 k-points) on 16 vCPUs (Intel Xeon), summing to 3.8 min.", "HSE06 single point with band energies, 3 runs (spin-polarised): from 44 s (12 atoms, 9 k-points, bands at 2 k-points, cell with vacuum) to 71 s (24 atoms, 18 k-points, bands at 1 k-point) on 32 vCPUs (Intel Xeon), summing to 3.0 min.", "PBEsol+U single point, 2 runs (12 atoms, 4 k-points, spin-polarised, cell with vacuum): 10 to 32 s each on 4 vCPUs.", "PBEsol+U search for the lowest filling of the orbitals (12 atoms, 4 k-points, spin-polarised, cell with vacuum, light settings): 31 s on 4 vCPUs (Intel Xeon).", "r²SCAN+rVV10+SOC single point with band energies (12 atoms, 16 k-points, bands at 19 k-points, cell with vacuum): 85 s on 16 vCPUs (Intel Xeon).", "Together these used 8.4 vCPU-hours."]}}